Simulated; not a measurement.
{"material": "AuIn₂ with Sn on 3 of 14 In sites", "family": "alloyed compounds of solder joints and wire bonds", "design": {"compound": "AuIn2", "pad_additive": "none", "pad_percent": 10, "solder_additive": "Sn", "solder_percent": 20}, "formula": "Au7In11Sn3", "started_from": "a measured structure of the plain compound (Wyckoff, Crystal Structures, volume 1, 1963; Crystallography Open Database 9009001)", "space_group_of_that_start": "Fm-3m", "method": "r²SCAN, at 0 K, with the cell and atoms relaxed and without spin–orbit coupling", "check_against_measurements": {"summary": "For plain compounds the change of volume passed its check against diffraction, where differences between two missed by 1.6 percentage points (root mean square, 106 crystals), or 2.1 for those of Fe and Co (19). So did an additive's effect on it in alloys without Fe or Co, missing by 0.8 in 10 series. The heat was compared with calorimetry on 52 crystals, and on 11 additions, whose effects it missed by 3.7 kJ for each mole of atoms, against a bar of 2.5, and the energy above rivals is unchecked.", "properties": {"change of volume": {"bar": "missed, with an error in an additive's effect of 1.01 percentage points in alloys with Fe or Co, the only ones that missed, against a bar of 1 and 1.7 for predicting no change", "least_change_taken_as_resolved": "2.2 percentage points"}, "heat of reaction": {"bar": "missed, with an error in a change of 11 kJ for each mole of atoms, against a bar of 8 and 27 for predicting no change", "least_change_taken_as_resolved": "11.1 kJ/mol of atoms"}}}, "warnings": "The compound is in the lowest of the ordered structures that were tried, which isn't always the one that is known, and it may form only when hot or under pressure. Most measured compounds of Cu, Ni, Fe and Co give out more heat than is calculated, so a positive heat needn't mean that one doesn't form. The rivals are the elements and a list of binary compounds, calculated in the same way, with no solid solutions or ternary compounds. Phonons aren't tested.", "volume_change_on_forming_from_the_solid_elements_percent": 1.94, "heat_of_formation_kJ_per_mole_of_atoms": -27.04, "energy_above_its_rivals_kJ_per_mole_of_atoms": 0.16, "rivals_lowest_mixture_by_shares_of_the_atoms": {"AuIn2": 0.786, "AuSn2": 0.214}, "largest_move_of_an_atom_on_relaxing_angstrom": 0.06, "largest_strain_of_the_cells_shape_percent": 0.1, "passes_the_test_of_stability": true, "test_of_stability": "On relaxing, no atom moves by over 0.6 Å and the cell's shape strains by at most 12%. The crystal also lies at most 5 kJ for each mole of atoms above its rivals, or, if the compound without additives already lies above its own rivals, at most 5 kJ more than that.", "volume_cubic_angstrom_per_atom": 24.001, "density_g_per_cm3": 9.877, "structure_before_relaxing": {"cell_angstrom": [[6.1702, 3.5624, 3.8083], [-6.1702, 3.5624, 3.8083], [0.0, -7.1248, 3.8083]], "symbols": ["Au", "In", "In", "Au", "In", "In", "Au", "In", "In", "Au", "Sn", "In", "Au", "Sn", "In", "Au", "In", "In", "Au", "Sn", "In"], "fractional_positions": [[0.28571, 0.85714, 0.0], [0.25, 0.53571, 0.10714], [0.17857, 0.89286, 0.32143], [0.14286, 0.57143, 0.42857], [0.10714, 0.25, 0.53571], [0.03571, 0.60714, 0.75], [0.57143, 0.42857, 0.14286], [0.53571, 0.10714, 0.25], [0.46429, 0.46429, 0.46429], [0.85714, -0.0, 0.28571], [0.82143, 0.67857, 0.39286], [0.75, 0.03571, 0.60714], [0.71429, 0.71429, 0.71429], [0.67857, 0.39286, 0.82143], [0.60714, 0.75, 0.03571], [-0.0, 0.28571, 0.85714], [0.96429, 0.96429, 0.96429], [0.89286, 0.32143, 0.17857], [0.42857, 0.14286, 0.57143], [0.39286, 0.82143, 0.67857], [0.32143, 0.17857, 0.89286]]}, "structure_after_relaxing": {"cell_angstrom": [[6.1754, 3.5654, 3.8153], [-6.1754, 3.5654, 3.8153], [-0.0, -7.1308, 3.8153]], "symbols": ["Au", "In", "In", "Au", "In", "In", "Au", "In", "In", "Au", "Sn", "In", "Au", "Sn", "In", "Au", "In", "In", "Au", "Sn", "In"], "fractional_positions": [[0.2861, 0.85915, -0.00099], [0.2506, 0.53838, 0.10768], [0.18101, 0.89628, 0.31811], [0.14279, 0.57257, 0.42851], [0.10768, 0.2506, 0.53838], [0.03644, 0.60671, 0.75227], [0.57257, 0.42851, 0.14279], [0.53838, 0.10768, 0.2506], [0.4591, 0.4591, 0.4591], [0.85915, -0.00099, 0.2861], [0.82204, 0.67732, 0.39268], [0.75227, 0.03644, 0.60671], [0.71173, 0.71173, 0.71173], [0.67732, 0.39268, 0.82204], [0.60671, 0.75227, 0.03644], [-0.00099, 0.2861, 0.85915], [0.96152, 0.96152, 0.96152], [0.89628, 0.31811, 0.18101], [0.42851, 0.14279, 0.57257], [0.39268, 0.82204, 0.67732], [0.31811, 0.18101, 0.89628]]}, "additives_sites": "One ordered arrangement, the lowest that the learned potential PET-MAD found on relaxing candidates. It also gave the starting volume.", "unused_percentage": "Where the design's additive is \"none\", nothing is added, and the percentage beside it has no effect.", "run_times": ["search of arrangements with the learned potential PET-MAD (21 atoms): 49 s on 16 vCPUs (AMD EPYC).", "r²SCAN relaxation of the cell, 2 runs (21 atoms): 137 to 445 s each on 16 vCPUs (Intel Xeon).", "r²SCAN bands in the DFT code (21 atoms): 57 s on 16 vCPUs (AMD EPYC)."]}